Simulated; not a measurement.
{"formula": "Na2Tc3O7", "space_group": "P-1", "property": "electric field gradients and quadrupole couplings", "method": {"name": "r²SCAN", "program": "dft", "known_error": "In our tests on 74 crystals, none a known magnet or with a U, 83 quadrupole couplings lay typically 10% from the measured ones, but small ones can be far off, and in four salts with nearly degenerate d orbitals Fe's Mössbauer splittings were mostly 1.6 to 3 times too large."}, "notes": ["The gradients are for atoms at rest. Vzz is the tensor's principal value of largest size. A coupling is the size of eQVzz/h, for the isotope's tabulated quadrupole moment Q (Stone, IAEA, INDC(NDS)-0833, 2021). A site's number counts its element's sites in the structure's order.", "The gradients are those of the magnetic state, whose order, uneven filling of the orbitals or slight distortion can give a site a gradient or an asymmetry that the structure's symmetry forbids. Where it makes a site's atoms differ, the largest is given. An NQR line leaves out the hyperfine field of that order, which would split it.", "The remaining notes are on the crystal's structure and ground state.", "r²SCAN can choose the wrong magnetic order, or give one to a crystal that really has none."], "caution": "Some of these results are doubtful; see the notes after them.", "structure": {"cell": {"a": 6.745, "b": 7.342, "c": 7.663, "alpha": 104.87, "beta": 108.98, "gamma": 113.38}, "sites": [["Na", "2i", 0.1681, 0.177, 0.4161], ["Na", "2i", 0.2772, 0.3184, 0.0231], ["Tc", "2i", 0.1118, 0.6082, 0.4057], ["Tc", "2i", 0.268, 0.7603, 0.8689], ["Tc", "2i", 0.4135, 0.9102, 0.26], ["O", "2i", 0.0785, 0.3537, 0.2077], ["O", "2i", 0.0879, 0.7702, 0.2423], ["O", "2i", 0.2199, 0.886, 0.6555], ["O", "2i", 0.2338, 0.5127, 0.641], ["O", "2i", 0.3615, 0.0547, 0.0726], ["O", "2i", 0.3918, 0.6604, 0.0681], ["O", "2i", 0.4762, 0.8084, 0.4849]], "relaxed_in": "r²SCAN", "starting_structure": "a guess, made by putting other elements into another crystal's structure, and relaxing or resizing it with learned potentials"}, "values": {"sites": {"Na1": {"Vzz_1e21_V_per_m2": -2.07, "asymmetry": 0.37, "Vzz_axis": "towards a neighbouring O", "isotope": "23Na", "quadrupole_coupling_size_MHz": 5.22, "highest_NQR_line_MHz": 2.67}, "Na2": {"Vzz_1e21_V_per_m2": -1.46, "asymmetry": 0.89, "Vzz_axis": "at 35° to its shortest bond (to O)", "isotope": "23Na", "quadrupole_coupling_size_MHz": 3.67, "highest_NQR_line_MHz": 2.06}, "Tc1": {"Vzz_1e21_V_per_m2": -4.91, "asymmetry": 0.55, "isotope": "99Tc", "quadrupole_coupling_size_MHz": 15.3, "highest_NQR_line_MHz": 2.49}, "Tc2": {"Vzz_1e21_V_per_m2": -4.63, "asymmetry": 0.33, "isotope": "99Tc", "quadrupole_coupling_size_MHz": 14.4, "highest_NQR_line_MHz": 2.38}, "Tc3": {"Vzz_1e21_V_per_m2": 4.86, "asymmetry": 0.74, "isotope": "99Tc", "quadrupole_coupling_size_MHz": 15.2, "highest_NQR_line_MHz": 2.41}, "O1": {"Vzz_1e21_V_per_m2": -7.34, "asymmetry": 0.56, "isotope": "17O", "quadrupole_coupling_size_MHz": 4.54, "highest_NQR_line_MHz": 1.29}, "O2": {"Vzz_1e21_V_per_m2": 4.82, "asymmetry": 0.89, "isotope": "17O", "quadrupole_coupling_size_MHz": 2.99, "highest_NQR_line_MHz": 0.804}, "O3": {"Vzz_1e21_V_per_m2": -2.88, "asymmetry": 0.32, "isotope": "17O", "quadrupole_coupling_size_MHz": 1.78, "highest_NQR_line_MHz": 0.524}, "O4": {"Vzz_1e21_V_per_m2": -2.77, "asymmetry": 0.46, "isotope": "17O", "quadrupole_coupling_size_MHz": 1.71, "highest_NQR_line_MHz": 0.495}, "O5": {"Vzz_1e21_V_per_m2": -3.13, "asymmetry": 0.39, "isotope": "17O", "quadrupole_coupling_size_MHz": 1.94, "highest_NQR_line_MHz": 0.565}, "O6": {"Vzz_1e21_V_per_m2": -6.33, "asymmetry": 0.74, "isotope": "17O", "quadrupole_coupling_size_MHz": 3.92, "highest_NQR_line_MHz": 1.08}, "O7": {"Vzz_1e21_V_per_m2": -3.58, "asymmetry": 0.13, "isotope": "17O", "quadrupole_coupling_size_MHz": 2.22, "highest_NQR_line_MHz": 0.663}}}, "ground_state": {"method": "r²SCAN", "program": "dft", "energy_above_hull_meV_per_atom": 17, "magnetic_order": "antiferromagnetic"}, "notes_on_the_results": {"notes": ["Where the asymmetry is near 1, Vzz's sign and axis say little.", "The remaining notes are on the crystal's structure and ground state.", "Without a U, the gap in r²SCAN of a compound with moments on an open d shell can be several times too narrow."]}, "run_times": {"this_property": ["r²SCAN single point with electric field gradients (24 atoms, 150 k-points, spin-polarised): 3.5 min on 16 vCPUs (Intel Xeon)."]}}